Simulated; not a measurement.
{"formula": "LiZnNbO4", "space_group": "P4_322", "property": "the electronic and static permittivities, Born charges and optical vibrations at Γ", "method": {"name": "the dielectric response, starting from the crystal as relaxed in BLYP", "program": "our DFT code", "run_in": "BLYP", "as_run": ["Our DFT code calculated the response to a field and the vibrations at Γ by perturbation theory in BLYP, for the relaxed crystal."], "by_quantity": ["birefringence: BLYP, of the electrons alone, at long wavelengths; in size", "refractive index: BLYP, of the electrons alone, at long wavelengths"], "in_general": "Perturbation theory gives the electronic permittivity and, except in most magnets, the Born charges. Where it can't take the ground state's functional, another stands in. Harmonic vibrations give the ions' part. Against measurements, r²SCAN's electronic permittivity was typically 5% off (HSE06's 2%), at worst 31% high or 66% low, and the top frequency 3%. Across 120 crystals, r²SCAN's static permittivity was typically 4% off below 20, and 21% above. Our DFT code gives the electrons' response and force constants. A repeat uses VASP. Our own scripts take slopes where runs give only forces or Berry phases, impose symmetry and sum rules, find the modes, and apply Gonze and Lee's formulas."}, "notes": ["Our DFT code calculated the response to a field and the vibrations at Γ by perturbation theory in BLYP, for the relaxed crystal."], "values": {"electronic_permittivity": 4.45, "static_permittivity": 20.8, "refractive_index": 2.11, "birefringence": 0.066, "lowest_optical_vibration_at_Γ_in_cm⁻¹": 70, "highest_vibration_at_Γ_without_the_longitudinal_shift_in_cm⁻¹": 761, "highest_vibration_at_Γ_with_the_longitudinal_shift_in_cm⁻¹": 786}, "structure": {"cell": {"a": 6.196, "c": 8.555}, "sites": [["Li", "4a", 0, 0.2116, 0], ["Zn", "4c", 0.2585, 0.2585, 0.625], ["Nb", "4b", 0.5, 0.2148, 0], ["O", "8d", 0.0196, 0.2649, 0.254], ["O", "8d", 0.2675, 0.4844, 0.0187]], "relaxed_in": "BLYP", "starting_structure": "a measured one from the Crystallography Open Database"}, "notes_on_the_results": {"notes": ["Electronic permittivity ε∞, with the ions held: 4.36 in the plane of a and b and 4.64 along c, with a mean of 4.45. Well below the gap and above the vibrations, the mean gives a refractive index of 2.110, and the birefringence is 0.066, with the higher index for a field along c.", "Born charges in e, as means over directions: Li +1.10 (principal values +0.83, +0.91 and +1.54), Zn +2.53 (principal values +2.23, +2.54 and +2.82), Nb +5.57 (principal values +4.80, +5.47 and +6.45), O1 −2.17 (principal values −3.70, −1.56 and −1.23), O2 −2.43 (principal values −3.60, −2.49 and −1.22).", "Static permittivity, with the ions free and the cell held: 16.6 in the plane of a and b and 29.1 along c, with a mean of 20.8. Of the 16.3 that the ions add to the mean, 2.14 comes from the vibration at 177 cm⁻¹ (kinetic energy 56% O and 36% Zn), 1.94 from that at 212 cm⁻¹ (46% O, 30% Zn and 16% Nb) and 1.73 from that at 70 cm⁻¹ (56% Nb, 21% O and 17% Li). The polar vibrations' mean frequency, weighted by what each adds and taken over inverse squares, is 151 cm⁻¹.", "Optical vibrations at Γ, without the longitudinal shift, run from 70 to 761 cm⁻¹, and number 81. The lowest one's kinetic energy is 56% Nb, 21% O and 17% Li, and the highest one's 94% O. With the field that a long polar wave brings, the highest frequency in any direction is 786 cm⁻¹, and that vibration's kinetic energy is 86% O."]}, "run_times": {"this_calculation": ["Our DFT code, BLYP DFPT Γ-point phonons, permittivity and Born charges with their ground state (28 atoms, 54 k-points, further k-points of its own for the field's response): 99 s on 16 vCPUs (Intel Xeon)."]}}